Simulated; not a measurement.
{"formula": "Rb3NaS2", "space_group": "Ibam", "property": "effective masses", "method": {"name": "r²SCAN+rVV10 without spin–orbit coupling or phonons, as the bare bands' conductivity masses, averaged over each edge's carriers at 300 K", "program": "The DFT code and BoltzTraP2 26.3.1", "known_error": "We have no test on bands as narrow as its holes', whose masses depend strongly on the functional, and whose real carriers often hop as small polarons, while in our tests the electrons' masses of 12 semiconductors were 8% off HSE06's."}, "notes": ["A carrier's mass is the harmonic mean over directions.", "The distance to the next band is the least at one k-point, among the states within 0.1 eV of the edge.", "The remaining notes are on the crystal's structure and ground state.", "The gap in r²SCAN+rVV10 is typically 20 to 30% too narrow, by our tests."], "values": {"electron_mass_mₑ": 0.34, "electron_masses_by_direction_mₑ": {"along a": 0.31, "along b": 0.34, "along c": 0.36}, "electron_density_of_states_mass_mₑ": 0.33, "effective_density_of_conduction_states_at_300_K_per_cm3": 4.8e+18, "conduction_bottom_at": "Γ", "distance_to_the_next_conduction_band_eV": 1.37, "hole_mass_mₑ": 5.0, "hole_masses_by_direction_mₑ": {"along c": 3.1, "along a": 4.8, "along b": 14}, "hole_density_of_states_mass_mₑ": 6.1, "effective_density_of_valence_states_at_300_K_per_cm3": 3.8e+20, "valence_top_at": "Γ", "distance_to_the_next_valence_band_eV": 0.0}, "structure": {"cell": {"a": 7.541, "b": 15.125, "c": 6.767}, "sites": [["Rb", "4a", 0, 0, 0.25], ["Rb", "8j", 0.2043, 0.32, 0], ["Na", "4b", 0.5, 0, 0.25], ["S", "8j", 0.21, 0.6091, 0]], "relaxed_in": "r²SCAN+rVV10", "starting_structure": "a calculated one from the Alexandria database"}, "ground_state": {"method": "r²SCAN+rVV10", "program": "dft", "energy_above_hull_meV_per_atom": 41, "magnetic_order": "none"}, "run_times": {"this_property": ["r²SCAN+rVV10 single point with band energies, 6 runs (12 atoms, 32 k-points): from 4 s (bands at 30 k-points) to 27 s (bands at 320 k-points) on 16 vCPUs, summing to 95 s.", "BoltzTraP2, band interpolation and Boltzmann transport (12 atoms, 10 bands, 487 irreducible k-points): 10 s on 4 vCPUs (AMD EPYC).", "Together these used 26 vCPU-minutes."]}}